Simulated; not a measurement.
{"formula": "Ti6Co16Si7", "space_group": "Fm-3m", "property": "magnetocrystalline anisotropy and orbital moments", "method": {"name": "r²SCAN with spin–orbit coupling, by second variation with a local stand-in for r²SCAN's exchange–correlation kernel in the spins' response", "program": "dft", "known_error": "We haven't tested its orbital moments against measurements."}, "notes": ["Orbital moments are means over a site's atoms, within atomic spheres, in second variation, and positive where parallel to the atom's spin.", "The finest k-mesh has 125 points, with 186 empty bands and a smearing of 0.1 eV.", "The remaining notes are on the crystal's structure and ground state.", "r²SCAN puts the magnetic metals Cr, Fe and Co too low in energy beside many of their compounds, so one that has been made can seem unstable, most of all where that element is among its competing phases.", "r²SCAN can give a metal moments that are too large, or that the real one lacks, and can choose the wrong order."], "structure": {"cell": {"a": 11.077}, "sites": [["Ti", "24e", 0.2938, 0, 0], ["Co", "32f", 0.1188, 0.1188, 0.1188], ["Co", "32f", 0.3292, 0.3292, 0.3292], ["Si", "4a", 0, 0, 0], ["Si", "24d", 0, 0.25, 0.25]], "relaxed_in": "r²SCAN", "starting_structure": "a calculated one from the Materials Project"}, "values": {"anisotropy_constant_MJ_per_m3": null, "orbital_moments_μB": {"spins along a": {"Co1": 0.03, "Co2": 0.034}}}, "ground_state": {"method": "r²SCAN", "program": "dft", "energy_above_hull_meV_per_atom": 69, "magnetic_order": "antiferromagnetic"}, "notes_on_the_results": {"notes": ["In the calculated order, spins are parallel out to 2.48 Å, and opposed in all of the Co1–Co1 pairs at 2.63 Å and in none at 3.72 Å. An element's sites are numbered as they come in the structure. The real crystal's pattern can be another.", "Spin–orbit coupling is added to the collinear state by second variation. In r²SCAN the spin moments within atomic spheres are Co1 ±0.73, Co2 ±1.14 μB.", "The crystal and its order are cubic, so to second order in the coupling no direction is favoured. The fourth-order constant that is left isn't calculated. In a metal it is usually some hundredths of a MJ/m³, but can be much more where an atom has a large orbital moment."]}, "run_times": {"this_property": ["r²SCAN single point with force-theorem magnetic anisotropy (29 atoms, 5×5×5 k-mesh, spin-polarised): 2.2 min on 16 vCPUs (AMD EPYC)."]}}